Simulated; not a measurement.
{"formula": "CrRh3Pt2", "space_group": "Cmmm", "property": "orbital make-up of the electronic states", "method": {"name": "r²SCAN, with Löwdin's projections of the states", "program": "our DFT code", "known_error": "In our tests on 61 crystals, our DFT code and VASP agreed within 0.05 eV on a centre and 1 point on a share nine times in ten, but another choice of orbitals often changes a share by 10 to 60% of itself, and typically moves a centre by 0.1 eV, or by 0.3 for an early metal's d and 0.7 for a metal's p."}, "notes": ["Our DFT code projects the states on free atoms' orbitals, made orthogonal by Löwdin's method, and our own script averages over energy, so counts and shares are approximate.", "A shell's centre is the mean energy of the middle 80% of its filled states, over all its element's atoms, and its marks are the means around their 10% and 90% points. Its count includes its share of the bonds, so a formally empty shell has one too.", "Energies are from the Fermi level, and states are counted down to −12 eV, or −17 for Cr 3d. A shell may have gaps between its marks, so its centre is a mean and needn't be a level. Weight in a distant band can pull a mark far out, and the centre too.", "Densities of states are of both spins, and are converged to about 5%, except beside narrow peaks and in dips. Those at the Fermi level are averaged over about 0.1 eV, so beside a steep edge they take in its tail.", "The rest of the states lies in shells that aren't named, such as most elements' outer s, or in no orbital, as between the atoms. Most metals' empty p shells aren't projected on, so their neighbours' counts and shares take in part of that weight.", "These states are calculated without spin–orbit coupling, which would split Pt 5d.", "The remaining notes are on the crystal's structure and ground state.", "r²SCAN puts the magnetic metals Cr, Fe and Co too low in energy beside many of their compounds, so one that has been made can seem unstable, most of all where that element is among its competing phases.", "r²SCAN can give a metal moments that are too large, or that the real one lacks, and can choose the wrong order."], "values": {"filled_shells": {"Cr 3d": {"electrons_per_atom": 4.9, "centre_eV": -2.18, "lower_mark_eV": -4.8, "upper_mark_eV": -0.5}, "Rh 4d": {"electrons_per_atom": 8.2, "centre_eV": -2.84, "lower_mark_eV": -5.5, "upper_mark_eV": -0.6}, "Pt 5d": {"electrons_per_atom": 8.9, "centre_eV": -3.8, "lower_mark_eV": -6.0, "upper_mark_eV": -1.0}}, "states_at_the_fermi_level_per_eV_per_atom": 1.19, "mean_states_per_eV_per_atom_in_ranges_from_the_fermi_level": {"−1.5 to 0 eV": 1.29, "−0.3 to 0 eV": 1.18, "0 to 0.3 eV": 1.07, "0 to 1.5 eV": 0.77}, "shares_at_the_fermi_level_percent": {"Rh 4d": 53, "Pt 5d": 26, "Cr 3d": 14, "the rest": 7}, "states_at_the_fermi_level_per_eV_per_atom_of_its_element": {"Cr 3d": 0.99, "Rh 4d": 1.27, "Pt 5d": 0.94}}, "structure": {"cell": {"a": 3.836, "b": 11.507, "c": 7.674}, "sites": [["Cr", "4i", 0, 0.1656, 0], ["Rh", "4k", 0, 0, 0.2437], ["Rh", "8n", 0, 0.3304, 0.2374], ["Pt", "2b", 0.5, 0, 0], ["Pt", "2c", 0.5, 0, 0.5], ["Pt", "4j", 0, 0.1678, 0.5]], "relaxed_in": "r²SCAN", "starting_structure": "a calculated one from the Alexandria database"}, "ground_state": {"method": "r²SCAN", "program": "our DFT code", "energy_above_hull_meV_per_atom": 68, "magnetic_order": "antiferromagnetic"}, "notes_on_the_results": {"notes": ["Within 1.5 eV of the Fermi level the density of states, per eV and atom and averaged over about 0.1 eV, is highest (1.51) at −1.05 eV. Within 1.5 eV of the Fermi level it is lowest (0.33) at +1.20 eV."]}, "run_times": {"this_property": ["Our DFT code, r²SCAN single point with density of states (24 atoms, 10×10×10 k-mesh, 18×18×18 k-mesh for the density of states, spin-polarised): 17 min on 16 vCPUs (Intel Xeon)."]}}